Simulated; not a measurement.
{"formula": "MgIrPtB", "space_group": "Amm2", "property": "Bader charges", "method": {"name": "r²SCAN, with Bader's analysis of the density", "program": "our DFT code", "known_error": "In our tests on over 100 crystals, our DFT code's and VASP's mean charges of an element differed by 0.01 e in the median, and by about 0.3 e at most, in perchlorates, where our DFT code's match a calculation with all the electrons."}, "notes": ["A Bader charge is not an oxidation state: in a salt it's usually smaller, and in an alloy it also counts how the atoms share the space.", "Our own script averages the atoms' charges, and gives any maximum of the density on a bond between two like atoms of a non-metal or metalloid to those atoms.", "Electrons between the atoms, as in an electride, count as an atom's unless the density has a maximum there.", "The values leave out spin–orbit coupling."], "values": {"mean_charges_e": {"Mg": 1.61, "Ir": -0.96, "Pt": -0.95, "B": 0.3}, "mean_basin_volumes_Å3": {"Mg": 5.3, "Ir": 19.8, "Pt": 21.3, "B": 6.2}}, "structure": {"cell": {"a": 2.831, "b": 2.843, "c": 13.071}, "sites": [["Mg", "2a", 0, 0, 0], ["Ir", "2b", 0.5, 0, 0.3438], ["Pt", "2b", 0.5, 0, 0.6477], ["B", "2a", 0, 0, 0.7783]], "relaxed_in": "r²SCAN", "starting_structure": "a calculated one from the Alexandria database"}, "ground_state": {"method": "r²SCAN", "program": "our DFT code", "energy_above_hull_meV_per_atom": 75, "magnetic_order": "none"}, "run_times": {"this_property": ["Our DFT code, r²SCAN single point with Bader charges (4 atoms, 4,000 k-points): 39 s on 4 vCPUs (AMD EPYC)."]}}